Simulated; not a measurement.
{"formula": "InTaS2", "space_group": "P-6m2", "property": "orbital make-up of the electronic states", "method": {"name": "r²SCAN, with Löwdin's projections of the states", "program": "our DFT code", "known_error": "In our tests on 61 crystals, our DFT code and VASP agreed within 0.05 eV on a centre and 1 point on a share nine times in ten, but another choice of orbitals often changes a share by 10 to 60% of itself, and typically moves a centre by 0.1 eV, or by 0.3 for an early metal's d and 0.7 for a metal's p."}, "notes": ["Our DFT code projects the states on free atoms' orbitals, made orthogonal by Löwdin's method, and our own script averages over energy, so counts and shares are approximate.", "A shell's centre is the mean energy of the middle 80% of its filled states, over all its element's atoms, and its marks are the means around their 10% and 90% points. Its count includes its share of the bonds, so a formally empty shell has one too.", "Energies are from the Fermi level, and states are counted down to −17 eV. A shell may have gaps between its marks, so its centre is a mean and needn't be a level. Weight in a distant band can pull a mark far out, and the centre too.", "Densities of states are of both spins, and are converged to about 5%, except beside narrow peaks and in dips. Those at the Fermi level are averaged over about 0.1 eV, so beside a steep edge they take in its tail.", "The rest of the states lies in shells that aren't named, such as most elements' outer s, or in no orbital, as between the atoms. Most metals' empty p shells aren't projected on, so their neighbours' counts and shares take in part of that weight.", "These states are calculated without spin–orbit coupling, which would split In 5p and Ta 5d."], "caution": "The crystal's structure or ground state is in some doubt; see the notes after the results.", "values": {"filled_shells": {"In 5s": {"electrons_per_atom": 1.3, "centre_eV": -4.69, "lower_mark_eV": -7.7, "upper_mark_eV": -0.8}, "In 5p": {"electrons_per_atom": 1.6, "centre_eV": null, "lower_mark_eV": null, "upper_mark_eV": -0.7}, "Ta 5d": {"electrons_per_atom": 4.0, "centre_eV": null, "lower_mark_eV": null, "upper_mark_eV": -0.4}, "S 3p": {"electrons_per_atom": 4.4, "centre_eV": -3.99, "lower_mark_eV": -6.1, "upper_mark_eV": -2.0}}, "states_at_the_fermi_level_per_eV_per_atom": 0.34, "mean_states_per_eV_per_atom_in_ranges_from_the_fermi_level": {"−1.5 to 0 eV": 0.37, "−0.3 to 0 eV": 0.42, "0 to 0.3 eV": 0.27, "0 to 1.5 eV": 0.17}, "shares_at_the_fermi_level_percent": {"Ta 5d": 49, "S 3p": 18, "In 5s": 14, "In 5p": 12, "the rest": 6}, "states_at_the_fermi_level_per_eV_per_atom_of_its_element": {"In 5s": 0.2, "In 5p": 0.17, "Ta 5d": 0.66, "S 3p": 0.12}}, "structure": {"cell": {"a": 3.31, "c": 8.817}, "sites": [["In", "1a", 0, 0, 0], ["Ta", "1d", "1/3", "2/3", 0.5], ["S", "2g", 0, 0, 0.3235]], "relaxed_in": "r²SCAN", "starting_structure": "a calculated one from the Materials Project"}, "ground_state": {"method": "r²SCAN", "program": "our DFT code", "energy_above_hull_meV_per_atom": 0, "magnetic_order": "none"}, "notes_on_the_results": {"notes": ["Part of In 5p lies far down, among the s bands, which pull its lower mark down to −10.1 eV, and can pull its centre too, which comes out at −3.63 eV, so neither is given as a value.", "Part of Ta 5d lies far down, among the s bands, which pull its lower mark down to −9.8 eV, and can pull its centre too, which comes out at −3.28 eV, so neither is given as a value.", "Within 1.5 eV of the Fermi level the density of states, per eV and atom and averaged over about 0.1 eV, is highest (0.70) at −0.55 eV. It stays above half of that from −0.88 to −0.03 eV. Within 1.5 eV of the Fermi level it is lowest (0.10) at +1.20 eV.", "The remaining notes are on the crystal's structure and ground state.", "Learned potentials relaxed some other structures of this formula and put them higher, and DFT didn't calculate them, so one may still be lower."]}, "run_times": {"this_property": ["Our DFT code, r²SCAN single point with density of states (4 atoms, 576 k-points, 4,232-point k-mesh for the density of states): 25 s on 4 vCPUs (Intel Xeon)."]}}